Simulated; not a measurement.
{"formula": "Ca2NiRuO6", "space_group": "C2/m", "property": "Bader charges", "method": {"name": "r²SCAN+U (U = 2.4 eV on Ni), with Bader's analysis of the density", "program": "our DFT code", "known_error": "In our tests on over 100 crystals, our DFT code's and VASP's mean charges of an element differed by 0.01 e in the median, and by about 0.3 e at most, in perchlorates, where our DFT code's match a calculation with all the electrons."}, "notes": ["A Bader charge is not an oxidation state: in a salt it's usually smaller, and in an alloy it also counts how the atoms share the space.", "Our own script averages the atoms' charges, and gives any maximum of the density on a bond between two like atoms of a non-metal or metalloid to those atoms.", "Electrons between the atoms, as in an electride, count as an atom's unless the density has a maximum there.", "The remaining notes are on the crystal's structure and ground state.", "r²SCAN+U can choose the wrong magnetic order, or give one to a crystal that really has none."], "caution": "The crystal's structure or ground state is in some doubt; see the notes after the results.", "structure": {"cell": {"a": 9.35, "b": 5.411, "c": 5.467, "beta": 125.38}, "sites": [["Ca", "4i", 0.2502, 0, 0.7348], ["Ni", "2a", 0, 0, 0], ["Ru", "2d", 0, 0.5, 0.5], ["O", "4i", 0.2599, 0, 0.1654], ["O", "8j", 0.0533, 0.2541, 0.3112]], "relaxed_in": "r²SCAN+U (U = 2.4 eV on Ni)", "starting_structure": "a calculated one from the Alexandria database"}, "values": {"mean_charges_e": {"Ca": 1.62, "Ni": 1.4, "Ru": 2.22, "O": -1.14}, "mean_basin_volumes_Å3": {"Ca": 11.6, "Ni": 8.2, "Ru": 9.2, "O": 12.1}}, "ground_state": {"method": "r²SCAN+U", "program": "our DFT code", "energy_above_hull_meV_per_atom": 21, "magnetic_order": "ferromagnetic", "kind_of_order_is_decided_in_this_method": false}, "notes_on_the_results": {"notes": ["The remaining notes are on the crystal's structure and ground state.", "The magnetic order is undecided, since the lowest states are too close to rank with confidence.", "The crystal comes out as a metal with its U, which suits insulators: a U favours moments, and an order of charges or orbitals that would open a gap can be missed.", "The ground state leaves out spin–orbit coupling, which is strong on Ru, and can change or remove the moments, and with them the order and any gap."]}, "run_times": {"this_property": ["Our DFT code, r²SCAN+U single point with Bader charges (10 atoms, 810 k-points, spin-polarised): 43 s on 16 vCPUs (AMD EPYC)."]}}